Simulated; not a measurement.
{"formula": "Gd2O2S", "space_group": "P-3m1", "property": "orbital make-up of the electronic states", "method": {"name": "r²SCAN, with Löwdin's projections of the states", "program": "our DFT code", "known_error": "In our tests on 61 crystals, our DFT code and VASP agreed within 0.05 eV on a centre and 1 point on a share nine times in ten, but another choice of orbitals often changes a share by 10 to 60% of itself, and typically moves a centre by 0.1 eV, or by 0.3 for an early metal's d and 0.7 for a metal's p."}, "notes": ["Our DFT code projects the states on free atoms' orbitals, made orthogonal by Löwdin's method, and our own script averages over energy, so counts and shares are approximate.", "A shell's centre is the mean energy of the middle 80% of its filled states, over all its element's atoms, and its marks are the means around their 10% and 90% points. Its count includes its share of the bonds, so a formally empty shell has one too.", "What a shell has below the lowest energy that is counted, as in the 2s bands of N, O and F, is left out, so its count can be short.", "r²SCAN puts Gd's filled 4f states about 3 eV too high, and its empty ones too low.", "Energies are from the valence-band top, and states are counted down to −12 eV. A shell may have gaps between its marks, so its centre is a mean and needn't be a level. Weight in a distant band can pull a mark far out, and the centre too.", "The shares of the highest filled and the lowest empty state are means over any states that are degenerate with them. Those within 0.3 eV can differ, since a flatter band nearby can outweigh that state.", "The rest of the states lies in shells that aren't named, such as most elements' outer s, or in no orbital, as between the atoms. Most metals' empty p shells aren't projected on, so their neighbours' counts and shares take in part of that weight.", "The d shell of Gd is wide enough to take in part of the neighbours' states, so its weight in the filled states can be too high.", "These states are calculated without spin–orbit coupling, which would split Gd 4f.", "The remaining notes are on the crystal's structure and ground state.", "The gap in r²SCAN is typically 20 to 30% too narrow, by our tests.", "r²SCAN can choose the wrong magnetic order, or give one to a crystal that really has none."], "structure": {"cell": {"a": 3.854, "c": 6.67}, "sites": [["Gd", "2d", "1/3", "2/3", 0.2816], ["O", "2d", "1/3", "2/3", 0.6288], ["S", "1a", 0, 0, 0]], "relaxed_in": "r²SCAN", "starting_structure": "a measured one from the Crystallography Open Database"}, "values": {"filled_shells": {"Gd 5d": {"electrons_per_atom": 1.4, "centre_eV": -2.78, "lower_mark_eV": -6.6, "upper_mark_eV": -1.1}, "Gd 4f": {"electrons_per_atom": 7.1, "centre_eV": -3.06, "lower_mark_eV": -3.4, "upper_mark_eV": -2.5}, "O 2p": {"electrons_per_atom": 4.8, "centre_eV": -2.52, "lower_mark_eV": -3.7, "upper_mark_eV": -1.1}, "S 3p": {"electrons_per_atom": 4.8, "centre_eV": -1.42, "lower_mark_eV": -3.0, "upper_mark_eV": -0.5}}, "shares_within_0.3_eV_of_the_valence_band_top_percent": {"S 3p": 75, "O 2p": 14, "Gd 5d": 6, "Gd 4f": 4, "the rest": 2}, "shares_within_0.3_eV_of_the_conduction_band_bottom_percent": {"Gd 5d": 44, "Gd 4f": 42, "O 2p": 6, "S 3p": 1, "the rest": 8}, "shares_of_the_highest_filled_state_percent": {"S 3p": 81, "O 2p": 11, "Gd 4f": 5, "Gd 5d": 2, "the rest": 2}, "shares_of_the_lowest_empty_state_percent": {"Gd 4f": 42, "Gd 5d": 25, "O 2p": 3, "the rest": 30}}, "ground_state": {"method": "r²SCAN", "program": "our DFT code", "energy_above_hull_meV_per_atom": 0, "magnetic_order": "antiferromagnetic"}, "run_times": {"this_property": ["Our DFT code, r²SCAN single point with density of states (10 atoms, 245 k-points, 2,250-point k-mesh for the density of states, spin-polarised): 65 s on 16 vCPUs (AMD EPYC)."]}}